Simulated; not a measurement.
{"formula": "Rb2UPuSe4", "space_group": "P2/m", "property": "magnetic ground state among collinear orders", "method": {"name": "r²SCAN+rVV10", "program": "dft", "known_error": "On compounds of Ce, Yb and the actinides in our tests, it told rightly whether a magnet has a net moment or is an antiferromagnet in 29 of 41, and gave moments to 30 of 43 that have no magnetic order."}, "notes": ["The moments are spins alone, and a site's is that within a sphere whose radius is about 0.4 of its atom's shortest bond.", "A label such as Se1 counts that element's sites, in the structure's order.", "The values with spin–orbit coupling rest on a further run, with no atom moved and the spins started along c. All the others leave it out. A small change in an actinide's spin doesn't show that the coupling matters little.", "The polarisation is averaged over about 0.1 eV.", "A partly filled 5f shell has several states in r²SCAN, and a calculation can end in one that is up to 0.1 eV per atom above the lowest, with another gap and another ranking of the magnetic orders.", "The moments on uranium and plutonium are the spins alone, without the orbital moment, which opposes the spin and is usually as large or larger. The real moments on uranium and plutonium, and their order, may be quite different, or they may vanish. With five 5f electrons plutonium's real moment is about 1 μB at most, and with six it is zero, so a larger spin here doesn't mean a larger real moment.", "The fillings of the 5f orbitals in these states weren't compared, so some of the difference between them may not be a coupling of the spins.", "r²SCAN+rVV10 can give a metal moments that are too large, or that the real one lacks, and can choose the wrong order."], "caution": "Some of these results are doubtful; see the notes after them.", "values": {"magnetic_order": "ferromagnetic", "kind_of_order_is_decided_in_this_method": true, "net_moment_μB_per_formula_unit": 8.0, "magnetisation_T": 0.37, "site_moments_μB": {"U": 2.58, "Pu": 4.96, "Se1": -0.06, "Se2": -0.06}, "spin_polarisation_at_fermi_level_percent": 100, "whole_band_gap_of_the_insulating_spin_eV": 2.93, "with_spin_orbit": {"sizes_of_spin_moments_μB": {"U": 2.44, "Pu": 4.79}, "net_spin_moment_μB_per_formula_unit": 7.75}, "without_it_on_the_same_k_points": {"sizes_of_spin_moments_μB": {"U": 2.62, "Pu": 4.94}, "net_spin_moment_μB_per_formula_unit": 8.0}, "list_of_orders": [{"order": "parallel spins", "energy_meV_per_magnetic_atom": 0}, {"order": "spins opposed in none of the U–U pairs at 4.31 Å, none of the Pu–Pu pairs at 4.31 Å, all of the Pu–U pairs at 4.33 Å and none at 8.26 Å", "energy_meV_per_magnetic_atom": 25}, {"order": "spins opposed in none of the U–U pairs at 4.31 Å, all of the Pu–Pu pairs at 4.31 Å, half of the Pu–U pairs at 4.33 Å and half at 8.26 Å", "energy_meV_per_magnetic_atom": 36}, {"order": "spins opposed in all of the U–U pairs at 4.31 Å, none of the Pu–Pu pairs at 4.31 Å, half of the Pu–U pairs at 4.33 Å and half at 8.26 Å", "energy_meV_per_magnetic_atom": 41}, {"order": "Pu opposed to U (spins opposed in none of the U–U pairs at 4.31 Å, none of the Pu–Pu pairs at 4.31 Å, all of the Pu–U pairs at 4.33 Å and all at 8.26 Å)", "energy_meV_per_magnetic_atom": 45}]}, "structure": {"cell": {"a": 7.507, "b": 4.312, "c": 8.263, "beta": 107.63}, "sites": [["Rb", "1a", 0, 0, 0], ["Rb", "1e", 0.5, 0.5, 0], ["U", "1f", 0, 0.5, 0.5], ["Pu", "1g", 0.5, 0, 0.5], ["Se", "2m", 0.2312, 0, 0.7006], ["Se", "2n", 0.2652, 0.5, 0.2993]], "relaxed_in": "r²SCAN+rVV10", "starting_structure": "a calculated one from the Alexandria database"}, "ground_state": {"method": "r²SCAN+rVV10", "program": "dft", "energy_above_hull_meV_per_atom": 0}, "notes_on_the_results": {"notes": ["By their coarse meshes of k-points, the list's energies can be several meV off.", "This is the lowest state found from nine collinear starts. The list's distances and energies, per U or Pu atom, are from rougher runs with fewer k-points, on the structure relaxed from parallel spins. The list leaves out further states, from +41 up.", "It is a half-metal, with its gap in the minority spin. r²SCAN puts the filled 5f levels of uranium and plutonium too high and the empty ones too low, which can close a gap, and then makes its magnetic order and spin polarisation unreliable.", "Spin–orbit coupling takes the ground state's density of states at the Fermi level from 0.30 to 0.22 per eV per atom."]}}